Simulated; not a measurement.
{"formula": "FeGe2", "space_group": "I4/mcm", "property": "phonon-limited electrical resistivity", "method": {"name": "Harmonic phonons and their coupling to each spin's electrons by linear response in PBEsol, without spin–orbit coupling, and then the Boltzmann equation with the spins held in the ground state's order, whose result our own script scales to the converged plasma energies", "program": "dft", "known_error": "It leaves out magnons and disorder of the spins, and in our tests it gave 0.24 to 0.79 times the measured resistivities of seven magnets that are ordered at 300 K, and Fe's current a polarisation of 21%, against 77% measured in a film (arXiv:2412.20531)."}, "notes": ["The mesh of phonons stands for a supercell 12 Å wide.", "The resistivity that is given without an axis is the inverse of the conductivity's mean over directions, any mean free path is a mean too, and each plasma energy a root mean square.", "Magnons and disorder of the spins are left out. They add to the resistivity and mix the two spins' currents, the more so the nearer the ordering temperature is, which isn't calculated here.", "A magnet's phonons are interpolated plainly, with no correction from the mesh for the Fermi surface, which can put λ a fifth or more off.", "These numbers are for spins that are held in order, which can itself make directions differ. If the real crystal orders only below 300 K, or not at all, then at 300 K its current isn't polarised, and any disordered moments may scatter more than the phonons do.", "It's in PBEsol since the DFT code's linear response in r²SCAN doesn't take magnets.", "The remaining notes are on the crystal's structure and ground state.", "r²SCAN puts the magnetic metals Cr, Fe and Co too low in energy beside many of their compounds, so one that has been made can seem unstable, most of all where that element is among its competing phases.", "r²SCAN can give a metal moments that are too large, or that the real one lacks, and can choose the wrong order."], "caution": "Some of these results are doubtful; see the notes after them.", "values": {"resistivity_300K_microohm_cm": 45, "resistivity_by_axis_300K_microohm_cm": {"a": 38, "c": 75}, "current_weighted_mean_free_path_300K_nm": 10, "size_of_the_currents_spin_polarisation_percent": 0, "carriers_by_spin": {"each": {"plasma_energy_eV": 1.8, "states_at_fermi_level_per_eV_per_atom": 0.15, "electron_phonon_coupling_lambda": 0.34, "transport_electron_phonon_coupling": 0.29}}}, "measured": ["The measured Néel temperature is 289 K, to an incommensurate spin-density wave (quoted by Mason et al., arXiv:cond-mat/9610009, 1996).", "The measured resistivity is 167 μΩ cm, along c, at room temperature, by AC resistance measurement, on a single crystal (Adams et al., arXiv:cond-mat/9611144, 1996).", "The measured resistivity is 72 μΩ cm, in the basal plane, at room temperature, by AC resistance measurement, on a single crystal (Adams et al., arXiv:cond-mat/9611144, 1996).", "A measured resistivity includes scattering by defects, and in a magnet by spins.", "Measured: resistivity 72 μΩ cm (single crystal, in the basal plane, 295 K, AC resistance bridge).", "Measured: resistivity 80 μΩ cm (single crystal, in the basal plane, 295 K).", "Measured: resistivity 167 μΩ cm (single crystal, along c, 295 K, AC resistance bridge).", "Measured: resistivity 140 μΩ cm (single crystal, along c, 295 K)."], "structure": {"cell": {"a": 5.911, "c": 4.918}, "sites": [["Fe", "4a", 0, 0, 0.25], ["Ge", "8h", 0.1546, 0.6546, 0]], "relaxed_in": "r²SCAN", "starting_structure": "a calculated one from the Materials Project"}, "ground_state": {"method": "r²SCAN", "program": "dft", "energy_above_hull_meV_per_atom": 130, "magnetic_order": "antiferromagnetic"}, "notes_on_the_results": {"notes": ["The values aren't for the structure given, but for the one to which it relaxes again in PBEsol, where its volume is 4.0% smaller. The moments within its atoms' spheres are 35% below the ground state's.", "The two spins conduct alike along every direction, so the current isn't polarised.", "Any mean free path isn't scaled to the converged plasma energies, and its convergence wasn't checked. With an eighth of the points on the mesh for the Fermi surface, the resistivity differs by up to 3%. For a spin that carries much of the current, the density of states on the mesh for the Fermi surface is 5% above the converged one, so λ is probably about as much too high. The phonons' own mesh wasn't refined. At q = (0.5, 0, 0) and q = (0.5, 0, 0.5) in the reciprocal axes of the cell that is given, where a distortion would double the magnetic cell, the phonons are merely interpolated, so an instability there could be missed."]}, "run_times": {"this_property": ["PBEsol single point, 2 runs (12 atoms, spin-polarised): 8 s (48 k-points) and 18 s (504 k-points) on 4 vCPUs (AMD EPYC).", "PBEsol relaxation (12 atoms, 250 k-points, spin-polarised, 6 steps): 10 s on 16 vCPUs (AMD EPYC).", "PBEsol DFPT electron–phonon coupling with its ground state and Boltzmann resistivity (12 atoms, 216 k-points, 8-point q-mesh, 4,096-point fine k- and q-mesh, spin-polarised): 39 min on 60 vCPUs (Intel Xeon).", "Together these used 39 vCPU-hours."]}}